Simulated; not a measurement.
{"formula": "BeP2", "space_group": "P4_12_12", "property": "spin–orbit splittings at the band edges", "method": {"name": "r²SCAN with spin–orbit coupling", "program": "dft", "known_error": "In our tests on 11 semiconductors with no atom heavier than tellurium, r²SCAN's split-off energies were typically 5% under the measured ones (in Carrier and Wei, arXiv:cond-mat/0403409), while its gaps are usually too narrow, and its spin splittings have had only one test against measurement (Sakano et al., arXiv:1205.3005)."}, "notes": ["The bands, and so the gap, were made self-consistent with spin–orbit coupling, with no atom moved.", "Coordinates of k are in the reciprocal axes of the conventional cell.", "The remaining notes are on the crystal's structure and ground state.", "The gap in r²SCAN is typically 20 to 30% too narrow, by our tests."], "values": {"r²SCAN_gap_without_the_coupling_eV": 1.54, "r²SCAN_gap_with_the_coupling_eV": 1.54, "valence_top_at": "near k = (0.46, 0.46, 0)", "conduction_bottom_at": "Γ", "valence_spin_splitting_meV": 3, "conduction_spin_splitting_meV": 0, "conduction_spin_splitting_coefficient_α_eV_Å": "under 0.05"}, "structure": {"cell": {"a": 4.798, "c": 17.114}, "sites": [["Be", "8b", 0.1467, 0.343, 0.303], ["P", "8b", 0.0083, 0.9827, 0.6257], ["P", "8b", 0.1696, 0.6798, 0.0525]], "relaxed_in": "r²SCAN", "starting_structure": "a guess, made by putting other elements into another crystal's structure, and relaxing or resizing it with learned potentials"}, "ground_state": {"method": "r²SCAN", "program": "dft", "energy_above_hull_meV_per_atom": 22, "magnetic_order": "none"}, "notes_on_the_results": {"notes": ["Without the coupling, neither edge is a threefold level that lies clear of the other bands, so no split-off energy is given.", "Spins at the valence edge: the band's two branches lie 2.9 meV apart. The edge lies 0.077 Å⁻¹ from M, where time reversal makes them meet, and 1.4 meV higher than the band there. At M the level is fourfold, or nearly, so no one linear coefficient describes it.", "Spins at the conduction edge: the band's two branches lie within 1 meV of each other. Near Γ they have no splitting that is linear in k, or one with a coefficient under 0.05 eV Å. The fit gives about 0.015, which is too small to be resolved here.", "The remaining notes are on the crystal's structure and ground state.", "The crystal lies 22 meV per atom above another structure of this formula, one from the Materials Project in space group C2/c."]}, "run_times": {"this_property": ["r²SCAN+SOC single point with band energies (24 atoms, 32 k-points, with a search for the band edges over many further k-points): 62 s on 16 vCPUs (AMD EPYC)."]}}